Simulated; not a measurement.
{"formula": "KFe3(SeO4)2(OH)6", "space_group": "R-3m", "property": "refractive index and optical absorption", "method": {"name": "r²SCAN+U by independent particles, moved to HSE06's gap, without excitons, local fields, phonons or spin–orbit coupling", "program": "dft", "known_error": "We have no test on magnets, and in our tests on 54 other crystals with direct gaps over 1.2 eV, it missed the refractive index measured below the gap by 3% on average."}, "notes": ["In a magnet one shift for all transitions is crude, and those within an ion's own shell, which colour many such crystals, are missing. Its magnetic order, with its orbitals, has less symmetry than the given structure, and so adds to any difference between polarisations. Domains, or warmth, would average that part out.", "The onsets share the error of HSE06's gap. In our tests on 44 magnetic insulators of 3d metals, HSE06 missed the measured gap, mostly an edge of absorption, by 0.7 eV on average, and was usually too wide.", "Coordinates of k are in the reciprocal axes of the conventional cell.", "The remaining notes are on the crystal's structure and ground state.", "In our tests on oxides, the gap in r²SCAN with a U missed measured ones by 0.5 eV on average, and was about as often too wide as too narrow.", "r²SCAN+U can choose the wrong magnetic order, or give one to a crystal that really has none."], "caution": "Some of these results are doubtful; see the notes after them.", "values": {"refractive_index_at_long_wavelengths": 1.81, "electronic_permittivity": 3.28, "refractive_index_at_589_nm": 1.86, "refractive_index_at_589_nm_by_polarisation": {"across c": 1.88, "along c": 1.82}, "birefringence_at_long_wavelengths": 0.052, "birefringence_at_589_nm": 0.067, "abbe_number": 23, "onset_of_direct_absorption_at_1_per_μm_eV": 3.53, "onset_above_band_gap_eV": 0.26, "onset_of_direct_absorption_at_10_per_μm_eV": 4.34, "direct_absorption_at_589_nm_per_μm": 0, "efficiency_of_an_ideal_solar_cell_0.5_μm_thick_by_direct_absorption_percent": 1.0}, "structure": {"cell": {"a": 7.427, "c": 17.516}, "sites": [["K", "3a", 0, 0, 0], ["Fe", "9d", 0.5, 0, 0.5], ["H", "18h", 0.1383, 0.8617, 0.55], ["Se", "6c", 0, 0, 0.312], ["O", "6c", 0, 0, 0.4052], ["O", "18h", 0.121, 0.879, 0.7199], ["O", "18h", 0.1258, 0.8742, 0.1393]], "relaxed_in": "r²SCAN+U (U = 2.5 eV on Fe)", "starting_structure": "a measured one from the Crystallography Open Database"}, "ground_state": {"method": "r²SCAN+U", "program": "dft", "energy_above_hull_meV_per_atom": 0, "magnetic_order": "ferrimagnetic", "kind_of_order_is_decided_in_this_method": false}, "notes_on_the_results": {"notes": ["Every transition is moved up by 1.07 eV, which makes the least direct gap 3.44 eV, as in HSE06. The band gap in HSE06 is 3.27 eV, and without a phonon or the flip of a spin nothing is absorbed between the two.", "The transition across r²SCAN+U's least direct gap, at the zone-boundary point k = (0, 0.5, 1), is weak: its Kane energy 2|p|²/m is 0.11 eV, as a mean over polarisations (0.17 across c and 0.00 along c). The first transition at that point whose mean Kane energy is 1 eV or more lies 2.54 eV higher.", "Some polarisation reaches 1 per μm at 3.46 eV, and at 4.27 eV all of them do, a spread of 0.81 eV. By axis, it is first reached at 3.49 eV across c and 4.25 eV along c.", "Up to 10 eV, the mean ε₂, smoothed, has peaks of 2.3 at 5.2 eV, 2.3 at 5.9 eV, 2.1 at 7.4 eV and 1.7 at 8.6 eV.", "The order of its spins splits polarisations that the given structure makes alike, so the spread of the onsets is unsure, and the birefringence may owe something to that order.", "The remaining notes are on the crystal's structure and ground state.", "The magnetic order is undecided, since the lowest states are too close to rank with confidence.", "The gap depends on the order: in r²SCAN+U and on the same k-points, another state, with opposed spins and no net moment, has a gap that is 0.34 eV wider.", "A non-collinear magnetic order, of which none was calculated, is likely to be lower.", "In its magnetic order, a distortion shifts atoms by up to 0.01 Å, which is averaged out in the structure that is given."]}, "run_times": {"this_property": ["HSE06 single point with band energies (26 atoms, 3×3×3 k-mesh, bands at 7 k-points, spin-polarised): 61 s on 16 vCPUs (AMD EPYC).", "r²SCAN+U single point with independent-particle optics, 2 runs (26 atoms, 6×6×6 k-mesh, spin-polarised): 77 s (1 k-point for the optics, 50 empty bands) and 24 min (81 empty bands) on 16 vCPUs (AMD EPYC).", "Together these used 7.0 vCPU-hours."]}}